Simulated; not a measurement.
{"formula": "LaF3", "space_group": "P6_3/mmc", "property": "electric field gradients and quadrupole couplings", "method": {"name": "r²SCAN", "program": "dft", "known_error": "In our tests on 74 crystals, 83 quadrupole couplings of various elements lay typically 10% from the measured ones, and within 25% four times in five, though small ones can be far off."}, "notes": ["The gradients are for atoms at rest. Vzz is the tensor's principal value of largest size. A coupling is the size of eQVzz/h, for the isotope's tabulated quadrupole moment Q (Stone, IAEA, INDC(NDS)-0833, 2021). A site's number counts its element's sites in the structure's order.", "The remaining notes are on the crystal's structure and ground state.", "A real form can lie above another if it is made at high pressure or temperature. DFT can also misrank two forms, as r²SCAN puts rutile above anatase, and hcp Co above bcc.", "The gap of a halide in r²SCAN is typically 25 to 35% too narrow, by our tests."], "caution": "The crystal's structure or ground state is in some doubt; see the notes after the results.", "values": {"sites": {"La": {"Vzz_1e21_V_per_m2": -2.35, "asymmetry": 0.0, "Vzz_axis": "along c (towards a neighbouring F)", "isotope": "139La", "quadrupole_coupling_size_MHz": 11.7, "highest_NQR_line_MHz": 2.51}, "F1": {"Vzz_1e21_V_per_m2": -1.99, "asymmetry": 0.0}, "F2": {"Vzz_1e21_V_per_m2": 0.24, "asymmetry": 0.0}}}, "measured": ["Measured on LaF3 (P-3c1): field gradient asymmetry 0.82 (for La, by nuclear magnetic resonance, on a powder).", "Measured on LaF3 (P-3c1): quadrupole coupling 15.9 MHz (for La, for ¹³⁹La, by nuclear magnetic resonance, on a powder)."], "structure": {"cell": {"a": 4.159, "c": 7.341}, "sites": [["La", "2c", "1/3", "2/3", 0.25], ["F", "2b", 0, 0, 0.25], ["F", "4f", "1/3", "2/3", 0.58]], "relaxed_in": "r²SCAN", "starting_structure": "a calculated one from the Materials Project"}, "ground_state": {"method": "r²SCAN", "program": "dft", "energy_above_hull_meV_per_atom": 19, "magnetic_order": "none"}, "notes_on_the_results": {"notes": ["The remaining notes are on the crystal's structure and ground state.", "The crystal lies 19 meV per atom above another structure of this formula, a measured one (COD 9017319) in space group P-3c1."]}, "run_times": {"this_property": ["r²SCAN single point with electric field gradients (8 atoms, 405 k-points): 5 s on 4 vCPUs (AMD EPYC)."]}}